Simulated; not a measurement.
{"formula": "LaRh2Ga2", "space_group": "P4/nmm", "property": "plasma frequency and Fermi velocity", "method": {"name": "r²SCAN", "program": "The DFT code and BoltzTraP2 26.3.1", "known_error": "In our tests on 28 metals, its plasma frequencies missed the measured ones by 13% in the median and were mostly too high, most of all in the magnets Fe and FeSn, at 1.7 and 2.6 times the measured."}, "notes": ["BoltzTraP2 interpolated the bands from 126 irreducible k-points. The sums over the Fermi surface are at 300 K, without spin–orbit coupling. The plasma frequency is Drude's, unscreened. All electrons are taken to have one mean free path λ, which isn't calculated. Correlations that make electrons heavier are left out."], "caution": "The crystal's structure or ground state is in some doubt; see the notes after the results.", "structure": {"origin_choice": 2, "cell": {"a": 4.334, "c": 10.019}, "sites": [["La", "2c", 0.25, 0.25, 0.2392], ["Rh", "2a", 0.75, 0.25, 0], ["Rh", "2c", 0.25, 0.25, 0.6266], ["Ga", "2b", 0.75, 0.25, 0.5], ["Ga", "2c", 0.25, 0.25, 0.8776]], "relaxed_in": "r²SCAN", "starting_structure": "a calculated one from the Open Quantum Materials Database"}, "values": {"plasma_frequency_eV": 3.76, "rms_fermi_velocity_1e5_m_per_s": 4.71, "resistivity_times_mean_free_path_1e-16_ohm_m2": 17.1, "lowest_plasma_frequency_eV": 2.74, "highest_plasma_frequency_eV": 4.18, "resistivity_times_mean_free_path_along_best_axis_1e-16_ohm_m2": 13.9, "resistivity_times_mean_free_path_along_worst_axis_1e-16_ohm_m2": 32.1}, "ground_state": {"method": "r²SCAN", "program": "dft", "energy_above_hull_meV_per_atom": 12, "magnetic_order": "none"}, "notes_on_the_results": {"notes": ["The plasma frequency is 4.18 eV in the ab plane and 2.74 along c, with a root mean square of 3.76.", "The resistivity times λ is 13.9 × 10⁻¹⁶ Ω m² in the ab plane and 32.1 along c, with a harmonic mean of 17.1.", "The remaining notes are on the crystal's structure and ground state.", "The crystal lies 12 meV per atom above another structure of this formula, one from OQMD in space group I4/mmm."]}, "run_times": {"this_property": ["r²SCAN single point with band energies (10 atoms, 256 k-points, bands at 50 k-points): 26 s on 4 vCPUs (AMD EPYC).", "r²SCAN single point with band energies, 2 runs (10 atoms, 256 k-points): 11 s (bands at 126 k-points) and 13 s (bands at 320 k-points) on 16 vCPUs (AMD EPYC).", "BoltzTraP2, band interpolation and Boltzmann transport, 2 runs (10 atoms, 10 bands): 4 s (50 irreducible k-points) and 4 s (126 irreducible k-points) on 4 vCPUs (AMD EPYC).", "Together these used 8.7 vCPU-minutes."]}}